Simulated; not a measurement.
{"title": "CF₄ breaking its C–F bond, on bare tetragonal W₂N(001), of the β-Mo₂N type", "sort": "an etchant's dissociation", "process": "chemical etching, by neutral molecules or atoms in a vacuum, with no ions, light or solvent", "equation": "the surface + CF₄(g) → CF₂ (on 1 W) + 2 F (each on 1 W)", "notation": "A star marks an atom that is bound to the rest of the solid, a dot a dangling bond, and (g) one molecule or atom in the gas.", "surface": "bare tetragonal W₂N(001), of the β-Mo₂N type.", "molecules": ["CF₄, carbon tetrafluoride"], "series": [{"series": "A molecule breaks one of its bonds on a bare surface (the surface: bare tetragonal W₂N(001), of the β-Mo₂N type)", "what_changes": "the etchant", "here": "CF₄"}, {"series": "A molecule breaks one of its bonds on a bare surface (the etchant: CF₄)", "what_changes": "the surface and its site", "here": "bare tetragonal W₂N(001), of the β-Mo₂N type"}], "method": {"slab": "The slab was cut from the bulk crystal, with 4 atomic layers. The lowest 2 are held at the bulk's places. The best arrangements from annealing with the learned potential PET-MAD-S were at most 0.01 eV lower in DFT. For this record DFT relaxed all but the 48 held atoms of the slab's 96 (W₆₄N₃₂), in a periodic cell of 12.10 by 12.10 Å at 90° (1.46 nm²) that is 25 Å high.", "dft": "Plane-wave PAW DFT, with a cutoff of 570 eV (around which the plane waves fade out), a 3×3 mesh of k-points centred on Γ, Gaussian smearing of 0.2 eV and a dipole correction. Each gas is one molecule in a box, at the same cutoff. Structures were converged on r²SCAN+rVV10's own forces, to 0.03 eV/Å unless a doubt says otherwise, by our optimiser, in which a learned potential only chooses the next point. Each energy is then a single point with a search for lower electronic states, magnetic ones included. The values in rev-vdW-DF2 and RPBE are such single points on r²SCAN+rVV10's structures, and not those methods' own minima or saddles. RPBE has no dispersion term, so can put a state that dispersion binds, as it does a large adsorbed molecule, far too high.", "search": "Paths were searched with the potential PET-MAD (PET-MAD-S 1.6, learned from r²SCAN without spin), with D3(BJ) added. From 6 choices of reacting atoms it relaxed 112 poses with the bonds half made, tried to climb from 20 of them to saddles, and drove the bonds from 10 other starts, and found 25 paths, repeats included. The choices were of these sorts: with only F drawn to W; with F drawn to W and C to N; with F drawn to W and C to W. 8 of the lowest paths were then tried in DFT. The record gives one that runs downhill from the gas if there is one, and otherwise the lowest, preferring those without side reactions. Each saddle has a negative curvature in DFT, and was followed down on both sides. A lower path, or another reaction altogether, may exist. Any barrier between the gas and the path's start wasn't searched for in DFT. Beside those counts, a second search from 35 new starts, with another learned potential, offered DFT two further paths. The path that is given came from it. The lowest product was sought from poses of the whole gas, and then by 348 relaxations in another learned potential, with the fragments set down at random sites or as in like cases' products. DFT relaxed 4 of the forms that those searches gave. The times that are listed leave out those searches' runs on the potentials.", "zero_point_terms": "They are harmonic, from the vibrations of 9 atoms at and around the reacting bonds, with all the others held.", "warnings": "The optimiser's points go through the program's interface for dynamics, which can warn of a trajectory's energy whenever the search jumps to an unrelated structure. A real change of electronic state at a given structure shows against its single point, and is then listed as a doubt."}, "known_errors": ["This sort of step hasn't been checked against measurements. Where 17 saddles from the same search were set against experiments, mostly for small molecules on silicon and metals, r²SCAN+rVV10's energy from the gas was off by 0.38 eV on average (70% of their mean size), and too low in 16. In a related check of 14 measured bonds of H, O, Cl and I atoms to metals, r²SCAN+rVV10 overbound by a mean 12% (28% in the four with a halogen), where RPBE erred by 5%.", "In a random 44 steps with a whole barrier, a harder search from another seed moved that by a mean 0.04 eV (3%), and lowered no highest saddle by over 0.05 eV, but in two it found only a barrier 0.3 or 0.5 eV (5 or 48%) higher. Of eight with a partial or stray path, it lowered one by 1.05 eV (75% of those barriers' mean). Of 11 with no barrier, it gave a saddle in one. ", "Energies are electronic ones, extrapolated to no smearing, with no zero-point, thermal or entropy terms and no spin–orbit coupling. They hold for this slab and coverage, and the slab's size wasn't varied for this case."], "doubts": ["This ordered crystal is a model of the cubic phase, whose N atoms are disordered.", "Some of these results are doubtful; see the notes after them."], "reacting_bonds": {"mechanism_searched": "One C–F bond parts. The halves were drawn towards open atoms of the surface, but are free to end anywhere, or to part further.", "site_and_mechanism": "with only F drawn to W", "bonds_to_break": ["F98–C97"], "pairs_that_the_search_drew_together": ["W89–F98"]}, "outcome": "One saddle was found on the path. The lowest product found with no other bond of the gas parted is CF₃ (on 3 W) + F (on 1 W).", "values": [{"quantity": "barrier", "definition": "The energy of the saddle less that of the path's start.", "eV": {"r²SCAN+rVV10": 0.77, "rev-vdW-DF2": 0.63, "RPBE": 0.73}, "agreement": "The slab's 2 methods with dispersion span 0.14 eV, or 18% of r²SCAN+rVV10's value.", "zero_point_term_to_add_eV": {"r²SCAN+rVV10": -0.07}}, {"quantity": "saddle's energy from the gas", "definition": "The energy of the saddle less that of the reactants apart. It's negative where the saddle lies below the gas's level.", "eV": {"r²SCAN+rVV10": 0.48, "rev-vdW-DF2": 0.5, "RPBE": 1.0}, "agreement": "The slab's 2 methods with dispersion agree on the sign, and span 0.02 eV, or 4% of r²SCAN+rVV10's value. RPBE, without dispersion, has the same sign as r²SCAN+rVV10.", "zero_point_term_to_add_eV": {"r²SCAN+rVV10": -0.05}}, {"quantity": "reverse barrier", "definition": "The energy of the saddle less that of the path's end.", "eV": {"r²SCAN+rVV10": 4.91, "rev-vdW-DF2": 4.46, "RPBE": 4.23}, "agreement": "The slab's 2 methods with dispersion span 0.45 eV, or 9% of r²SCAN+rVV10's value.", "zero_point_term_to_add_eV": {"r²SCAN+rVV10": 0.02}}, {"quantity": "largest rise", "definition": "Each method's own largest rise from one state to a later one, between the reactants and the products, among the states that it calculated. In r²SCAN+rVV10 it's from the path's start to the saddle.", "eV": {"r²SCAN+rVV10": 0.77, "rev-vdW-DF2": 0.63, "RPBE": 1.0}, "agreement": "The slab's 2 methods with dispersion span 0.14 eV, or 18% of r²SCAN+rVV10's value.", "zero_point_term_to_add_eV": {"r²SCAN+rVV10": -0.07}}, {"quantity": "adsorption energy", "definition": "The energy of the path's start less that of the reactants apart. It's negative where the gas binds, before it reacts. Only places near the reacting sites were searched.", "eV": {"r²SCAN+rVV10": -0.28, "rev-vdW-DF2": -0.13, "RPBE": 0.28}, "agreement": "The slab's 2 methods with dispersion agree on the sign, and span 0.15 eV, or 54% of r²SCAN+rVV10's value. RPBE, without dispersion, has the opposite sign to r²SCAN+rVV10.", "zero_point_term_to_add_eV": {"r²SCAN+rVV10": 0.01}}, {"quantity": "reaction energy", "definition": "The energy of the path's end less that of the reactants apart. It's negative where the step releases energy. The product is the minimum in which this path ends, and may not be the lowest.", "eV": {"r²SCAN+rVV10": -4.43, "rev-vdW-DF2": -3.96, "RPBE": -3.23}, "agreement": "The slab's 2 methods with dispersion agree on the sign, and span 0.47 eV, or 11% of r²SCAN+rVV10's value. RPBE, without dispersion, has the same sign as r²SCAN+rVV10.", "zero_point_term_to_add_eV": {"r²SCAN+rVV10": -0.07}}, {"quantity": "reaction energy to the lowest product found, with no further reaction", "definition": "The energy of the same bond's splitting, to the lowest product of a separate search over sites and conformers, which a learned potential proposed and DFT relaxed. No path to that product was calculated. This case's series take this value. In it C97 is bonded to F99, F100, F101 and W80; F98 is bonded to W89. The path's own product is lower, but has reacted further.", "eV": {"r²SCAN+rVV10": -3.49, "rev-vdW-DF2": -3.01, "RPBE": -2.14}, "agreement": "The slab's 2 methods with dispersion agree on the sign, and span 0.48 eV, or 14% of r²SCAN+rVV10's value. RPBE, without dispersion, has the same sign as r²SCAN+rVV10."}], "rate_constants": {"about": "log₁₀ of rates in s⁻¹ over one saddle at one site, by harmonic transition-state theory. Each takes its method's energies, and r²SCAN+rVV10's quantum vibrations of the atoms that the zero-point terms cover, with those under 50 cm⁻¹ raised to that. The spread is that of the methods with dispersion. It isn't the whole error, since tunnelling, other paths, anharmonic motion and the other atoms' entropy are left out. None is given where a barrier is too low for the theory, or from a molecule that the method binds by under 3kT. They haven't been checked against measurements, and aren't rates of growth or etching.", "tables": [{"of": "From the gas over the saddle. It's for a free site and an ideal gas at 1 Torr, and holds while adsorbed molecules mostly desorb again. None is given where they would mostly fill the site.", "rates": [{"celsius": 25, "log10_per_second": {"r²SCAN+rVV10": -5.4, "rev-vdW-DF2": -5.7, "RPBE": -14.2}, "spread_in_decades": 0.3}, {"celsius": 250, "log10_per_second": {"r²SCAN+rVV10": -1.7, "rev-vdW-DF2": -1.9, "RPBE": -6.7}, "spread_in_decades": 0.2}, {"celsius": 600, "log10_per_second": {"r²SCAN+rVV10": 0.5, "rev-vdW-DF2": 0.4, "RPBE": -2.5}, "spread_in_decades": 0.1}]}, {"of": "From the path's start over the saddle. The molecule can desorb instead, so this doesn't rank gases by how readily they react.", "rates": [{"celsius": 25, "log10_per_second": {"r²SCAN+rVV10": 0.6, "rev-vdW-DF2": 2.8, "RPBE": null}, "spread_in_decades": 2.2}, {"celsius": 250, "log10_per_second": {"r²SCAN+rVV10": 5.9, "rev-vdW-DF2": null, "RPBE": null}}, {"celsius": 600, "log10_per_second": {"r²SCAN+rVV10": 8.7, "rev-vdW-DF2": null, "RPBE": null}}]}, {"of": "Backwards from the path's end over the saddle.", "rates": [{"celsius": 25, "log10_per_second": {"r²SCAN+rVV10": -70.5, "rev-vdW-DF2": -62.8, "RPBE": -59.0}, "spread_in_decades": 7.7}, {"celsius": 250, "log10_per_second": {"r²SCAN+rVV10": -34.5, "rev-vdW-DF2": -30.1, "RPBE": -28.0}, "spread_in_decades": 4.4}, {"celsius": 600, "log10_per_second": {"r²SCAN+rVV10": -15.5, "rev-vdW-DF2": -12.8, "RPBE": -11.5}, "spread_in_decades": 2.7}]}]}, "notes": ["rev-vdW-DF2's values are less sure, since the program warned of the saddle (unconfirmed state).", "In rev-vdW-DF2 the atoms' moments differ much from r²SCAN+rVV10's in the surface before the step, the path's start, the saddle and the path's end.", "RPBE's values are less sure, since the program warned of the saddle (unconfirmed state).", "In RPBE the atoms' moments differ much from r²SCAN+rVV10's in the surface before the step, the path's start, the saddle and the path's end."], "states": {"about": "All of these are r²SCAN+rVV10's, unless a key names another method. An atom's number is its place in the cell, and a bonded neighbour is any atom within about 1.3 times the sum of the covalent radii, which at a saddle can be a mere contact. Energies count from the surface before the step, with any arriving gas far away. An imaginary wavenumber is from DFT's curvature along a direction that the optimiser's model gave, so its size is a lower limit. Stiff vibrations are the harmonic ones above 1300 cm⁻¹, of the atoms around the reacting bonds alone. Atoms' moments are Hirshfeld's. Where a molecule has no bound empty level, its LUMO is a state of its box. A d band's centre is taken from 10 eV below the Fermi level to 5 eV above. The dipole is the whole cell's, and is positive where its positive end is on top.", "in_order": [{"state": "the surface before the step", "is": "a minimum", "bonded_neighbours_Å": {"W89": "N60 2.01, N85 2.15, N84 2.16"}, "bader_charges_e": {"W89": 1.0}, "moments_muB": {"cell": 0.0, "W89": 0.01}, "work_function_eV": 3.89, "d_band_centres_from_the_fermi_level_eV": {"W89": -0.7}, "cell's_moment_by_method_muB": {"r²SCAN+rVV10": 0.0, "rev-vdW-DF2": 0.0, "RPBE": 0.0}, "dipole_e_Å": 0.44}, {"state": "the arriving gas", "is": "a molecule of CF₄", "lengths_Å": {"F98–C97": 1.32}, "bonded_neighbours_Å": {"C97": "F99 1.32, F98 1.32, F101 1.32, F100 1.32", "F98": "C97 1.32"}, "bader_charges_e": {"C97": 2.66, "F98": -0.66}, "homo_lumo_gap_eV": {"r²SCAN+rVV10": 10.81}}, {"state": "the path's start", "is": "a minimum", "energy_eV": -0.28, "lengths_Å": {"F98–C97": 1.35, "W89–F98": 2.6}, "bonded_neighbours_Å": {"W89": "N60 2.02, N85 2.16, N84 2.16", "C97": "F99 1.32, F101 1.32, F100 1.32, F98 1.35", "F98": "C97 1.35"}, "bader_charges_e": {"W89": 1.07, "C97": 2.65, "F98": -0.69, "sum over the atoms from the gas": -0.06}, "moments_muB": {"cell": -0.05, "W89": 0.01, "C97": 0.0, "F98": 0.0}, "work_function_eV": 3.63, "dipole_e_Å": 0.65}, {"state": "the saddle", "is": "a saddle", "energy_eV": 0.48, "lengths_Å": {"F98–C97": 1.79, "W89–F98": 2.08}, "imaginary_wavenumber_per_cm": 542, "stiff_vibrations_per_cm": [1320], "bonded_neighbours_Å": {"W89": "F98 2.08, N60 2.09, N84 2.17, N85 2.17", "C97": "F99 1.30, F101 1.30, F100 1.30, F98 1.79", "F98": "C97 1.79, W89 2.08"}, "bader_charges_e": {"W89": 1.24, "C97": 2.29, "F98": -0.63, "sum over the atoms from the gas": -0.35}, "moments_muB": {"cell": 0.32, "W89": 0.02, "C97": 0.23, "F98": 0.04}, "work_function_eV": 3.65, "dipole_e_Å": 0.63}, {"state": "the path's end", "is": "a minimum", "energy_eV": -4.43, "lengths_Å": {"F98–C97": 3.23, "W89–F98": 1.89}, "bonded_neighbours_Å": {"W89": "F98 1.89, N84 2.12, N60 2.13, N85 2.26", "C97": "F99 1.32, F100 1.32, W73 2.04", "F98": "W89 1.89"}, "bader_charges_e": {"W89": 1.43, "C97": 0.98, "F98": -0.68, "sum over the atoms from the gas": -1.75}, "moments_muB": {"cell": -0.09, "W89": 0.01, "C97": 0.0, "F98": 0.0}, "work_function_eV": 4.36, "dipole_e_Å": 0.06, "other_bonds_since_the_reactants": "W73–C97 and W94–F101 formed, and C97–F101 parted"}]}, "structures": {"about": "Positions in Å of the reacting groups and the atoms that hold them, with the vacuum along +z. The minima and saddles are r²SCAN+rVV10's. The slab is periodic in its plane, so two bonded atoms may be printed a cell apart.", "the path's start": "N60 4.54 10.59 10.06; W73 4.55 13.62 11.97; N84 3.02 9.07 12.34; N85 6.06 12.11 12.34; W89 4.54 10.59 12.08; W94 1.51 13.62 12.08; C97 3.82 11.33 15.57; F98 4.53 10.59 14.68; F99 4.19 10.97 16.78; F100 4.09 12.61 15.38; F101 2.54 11.10 15.39", "the saddle": "N60 4.54 10.59 10.04; W73 4.56 13.63 11.97; N84 3.01 9.06 12.30; N85 6.07 12.12 12.30; W89 4.54 10.59 12.13; W94 1.51 13.61 12.08; C97 3.80 11.39 15.46; F98 4.66 10.47 14.20; F99 4.27 10.93 16.58; F100 4.10 12.65 15.27; F101 2.53 11.14 15.30", "the path's end": "N60 4.54 10.61 10.06; W73 4.60 13.68 11.98; N84 2.96 9.01 12.35; N85 6.08 12.07 12.15; W89 4.44 10.52 12.18; W94 1.45 13.52 12.18; C97 4.74 13.82 14.01; F98 4.55 10.59 14.07; F99 5.54 13.13 14.81; F100 4.08 14.64 14.81; F101 1.52 13.63 14.07"}, "notes_on_the_results": {"doubts": ["By the path's end, C97–F101 parted too. The search didn't ask for that, and the energies include it.", "The program warned of the electronic state or energy of the saddle (uncompensated moments, unconfirmed state)."]}, "run_times": ["search for the step's paths with the learned potential PET-MAD and D3(BJ) (101 atoms): 2,848 s on 16 vCPUs (AMD EPYC).", "starts for a second search with the learned potential PET-MAD and D3(BJ) (101 atoms): 324 s on 8 vCPUs (AMD EPYC).", "searches for saddles and their ends with a learned potential, and not DFT (101 atoms): 42 s on one shared H100.", "single points on a second search's paths with the learned potential PET-MAD and D3(BJ) (101 atoms): 107 s on 4 vCPUs (AMD EPYC).", "r²SCAN+rVV10 relaxation, with the learned potential PET-MAD choosing the steps (96 atoms): 443 s on 16 vCPUs (Intel Xeon 6975P-C).", "a run of the DFT code that needed more memory (96 atoms): 6,044 s on 16 vCPUs (Intel Xeon).", "r²SCAN+rVV10 single point, with a search for lower electronic states, 11 runs (96 to 101 atoms): 1,617 to 5,288 s each on 32 vCPUs (AMD EPYC, AMD EPYC 9755, Intel Xeon, Intel Xeon 6975P-C).", "r²SCAN+rVV10 relaxation of a molecule in the DFT code, with the learned potential PET-MAD choosing the steps (5 atoms): 15 s on 8 vCPUs (AMD EPYC).", "r²SCAN+rVV10 single point of a molecule in the DFT code, with a search for lower electronic states (5 atoms): 16 s on 8 vCPUs (AMD EPYC).", "r²SCAN+rVV10 search for saddles and their ends in the DFT code, with the learned potential PET-MAD choosing the steps (101 atoms): 42,853 s on 32 vCPUs (Intel Xeon 6975P-C).", "r²SCAN+rVV10 relaxation, with the learned potential PET-MAD choosing the steps, 7 runs (101 atoms): 1,793 to 4,301 s each on 32 vCPUs (AMD EPYC, AMD EPYC 9755, Intel Xeon, Intel Xeon 6975P-C).", "rev-vdW-DF2 single point, with a search for lower electronic states, 2 runs (96 to 101 atoms): 277 to 589 s each on 32 vCPUs (AMD EPYC, AMD EPYC 9755).", "RPBE single point, with a search for lower electronic states, 2 runs (96 to 101 atoms): 331 to 811 s each on 32 vCPUs (AMD EPYC, AMD EPYC 9755).", "rev-vdW-DF2 single point of a molecule in the DFT code, with a search for lower electronic states (5 atoms): 10 s on 8 vCPUs (AMD EPYC).", "RPBE single point of a molecule in the DFT code, with a search for lower electronic states (5 atoms): 5 s on 8 vCPUs (AMD EPYC).", "rev-vdW-DF2 single points on 3 structures in the DFT code, with a search for lower electronic states (101 atoms): 2,332 s on 32 vCPUs (AMD EPYC 9755).", "RPBE single points on 3 structures in the DFT code, with a search for lower electronic states (101 atoms): 2,928 s on 32 vCPUs (AMD EPYC 9755).", "r²SCAN+rVV10 force constants by finite differences in the DFT code, 3 runs (101 atoms): 7,353 to 7,659 s each on 32 vCPUs (Intel Xeon 6975P-C).", "r²SCAN+rVV10 force constants by finite differences in the DFT code (5 atoms): 65 s on 8 vCPUs (AMD EPYC).", "r²SCAN+rVV10 force constants by finite differences in the DFT code (96 atoms): 1,673 s on 16 vCPUs (Intel Xeon)."]}